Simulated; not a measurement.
{"formula": "Ac3PtO6", "space_group": "P2/m", "property": "relaxed structure and formation energy", "method": {"name": "r²SCAN", "program": "dft", "known_error": "On oxides and halides in our tests, it missed measured formation enthalpies by 0.07 eV per atom and volumes by 1% on average."}, "notes": ["A learned potential took the relaxation's first steps, and DFT finished it. No distortion of lower symmetry was looked for, except any that an order of spins or orbitals brings, so the crystal may be unstable against one.", "The values with spin–orbit coupling rest on a further run, with no atom moved and the spins started along c. All the others leave it out.", "The hull is built from a list of measured and predicted phases of these elements, in the same method. Most of those were relaxed by a learned potential and then loosely by DFT, which in a few left the potential's cell as it was.", "In our tests the cohesive energies of 22 transition metals missed by 0.4 eV per atom on average, and a compound carries its elements' errors in proportion.", "A label such as Ac1 counts that element's sites, in the structure's order.", "The formation energy is relative to fcc Pt, fcc Ac and O₂ molecules.", "Our list of phases has no other structure of this formula, so none was compared.", "Actinium has no stable isotope, so this crystal is radioactive.", "Its gap is called direct or indirect in the zone of the magnetic cell, which is twice as large as the crystal's primitive cell and folds its bands.", "The magnetic orders were compared without spin–orbit coupling, which is strong on Pt, and can change which is lowest.", "r²SCAN can choose the wrong magnetic order, or give one to a crystal that really has none."], "caution": "Some of these results are doubtful; see the notes after them.", "structure": {"cell": {"a": 4.193, "b": 5.818, "c": 7.116, "beta": 103.83}, "sites": [["Pt", "1a", 0, 0, 0], ["Ac", "1c", 0, 0, 0.5], ["Ac", "2n", 0.3833, 0.5, 0.2201], ["O", "2l", 0.5, 0.2538, 0.5], ["O", "4o", 0.1346, 0.2448, 0.8399]], "relaxed_in": "r²SCAN", "before_relaxation": {"source": "a guess, made by putting other elements into another crystal's structure, and relaxing or resizing it with learned potentials", "space_group": "P2/m", "cell": {"a": 4.178, "b": 5.769, "c": 7.052, "beta": 104.01}, "sites": [["Pt", "1a", 0, 0, 0], ["Ac", "1c", 0, 0, 0.5], ["Ac", "2n", 0.3837, 0.5, 0.2173], ["O", "2l", 0.5, 0.2545, 0.5], ["O", "4o", 0.1365, 0.249, 0.8367]]}}, "values": {"formation_energy_eV_per_atom": -2.911, "energy_above_hull_meV_per_atom": 0, "cohesive_energy_eV_per_atom": 6.24, "band_gap_eV": 0.35, "gap_is_direct": false, "least_direct_gap_eV": 0.42, "density_g_per_cm3": 9.58, "volume_Å3_per_atom": 16.86, "magnetic_order": "antiferromagnetic", "kind_of_order_is_decided_in_this_method": true, "net_moment_μB_per_formula_unit": 0.0, "formation_energy_with_spin_orbit_eV_per_atom": -2.914, "band_gap_with_spin_orbit_eV": 0.3, "dimensions_of_bonding": 3, "is_polar": false, "nearest_neighbours_Å": {"Pt–O": 1.99, "Ac–O": 2.41}, "neighbours": {"Pt": "4 O at 1.99 Å [PtO₄ square]", "Ac1": "8 O (4 at 2.56 and 4 at 2.75 Å) [AcO₈ cube]", "Ac2": "8 O (6 at 2.41 to 2.62 and 2 at 3.04 Å), 1 Ac at 3.50 Å and 2 Pt at 3.51 Å [AcO₈ cube]", "O1": "4 Ac (2 at 2.41 and 2 at 2.56 Å)", "O2": "1 Pt at 1.99 Å and 4 Ac at 2.58 to 3.04 Å"}, "lowest_mixture_of_other_formulas": [{"formula": "Ac4PtO7", "space_group": "C2/m", "share_of_atoms": 0.703, "formation_energy_eV_per_atom": -3.129, "structure_is_from": "Alexandria"}, {"formula": "Ac5Pt2O12", "space_group": "C2/m", "share_of_atoms": 0.197, "formation_energy_eV_per_atom": -2.675, "structure_is_from": "Alexandria"}, {"formula": "Ac4Pt6O19", "space_group": "I23", "share_of_atoms": 0.1, "formation_energy_eV_per_atom": -1.816, "structure_is_from": "Alexandria"}], "energy_above_that_mixture_meV_per_atom": -2}, "notes_on_the_results": {"notes": ["Through its 4 O, Pt shares edges with 6 Ac, and corners with 4 Ac. Through its 8 O, Ac1 shares edges with 2 Pt and 10 Ac, and corners with 4 Ac. Through its 8 O, Ac2 shares faces with 2 Ac, edges with 2 Pt and 7 Ac, and corners with 2 Pt and 2 Ac.", "The relaxed crystal is itself among the listed phases, one built by analogy with a form of Sm₃AuO₆.", "Spin–orbit coupling changes the gap by at most a third, and on average narrows the direct gaps by under a third of the least one, so the bands are taken not to be inverted by it.", "Without a U, the gap in r²SCAN of a compound with moments on an open d shell can be several times too narrow."]}, "run_times": {"relaxation_and_ground_state": ["The learned potential PET-MAD, first guess at the structure, which DFT may not use (10 atoms): 15 s on 4 vCPUs (AMD EPYC).", "r²SCAN single point, 6 runs (10 atoms): from 8 s (112 k-points, light settings) to 60 s (120 k-points, spin-polarised, light settings) on 4 vCPUs, summing to 3.5 min.", "r²SCAN single point, 10 runs (spin-polarised): from 9 s (20 atoms, 56 k-points, light settings) to 91 s (20 atoms, 112 k-points) on 16 vCPUs, summing to 4.6 min.", "r²SCAN relaxation (10 atoms, 120 k-points, spin-polarised, 8 steps): 2.0 min on 16 vCPUs (Intel Xeon).", "r²SCAN single point with band energies, 3 runs (20 atoms, spin-polarised): from 58 s (36 k-points, bands at 12 k-points) to 1.9 min (112 k-points, bands at 20 k-points) on 16 vCPUs (Intel Xeon), summing to 4.7 min.", "r²SCAN+SOC single point with band energies, 2 runs (20 atoms, 36 k-points): 5.9 min (bands at 12 k-points) and 34 min (with a search for the band edges over many further k-points) on 16 vCPUs (Intel Xeon).", "Together these used 14 vCPU-hours."]}}